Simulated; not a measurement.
{"material": "amorphous Zn₄₇Si₂₁Sn₁₇W₁₅ oxide", "family": "amorphous oxide semiconductors", "design": {"base": "Zn", "second": "W", "second_percent": 15, "third": "Si", "third_percent": 21, "fourth": "Sn", "fourth_percent": 17}, "nominal_atomic_percent": {"O": 62.69, "Si": 7.84, "Sn": 6.34, "W": 5.6, "Zn": 17.54}, "method": "One cell of this glass, which learned potentials quenched from the melt and DFT then relaxed. One cell's values scatter about the glass's. Springs kept the hot anions from pairing. So fast a quench leaves more disorder than a real glass has, and the composition may really crystallise or unmix. VASP then calculated the cells in r²SCAN+rVV10 at one k-point, without spin. A cell counts as relaxed if no force is over 0.15 eV/Å. A learned potential proposes how the ions follow a strain or a field, and directions in which it slides are pinned. That can leave one cell's modulus a fifth too high. The moduli are Voigt's averages, an upper bound. Neighbours are counted within 1.32 times the cation's usual distance to its three nearest anions, and their means are over the cations. The mean bond length averages each kind of bond's median. The formation energy is from the elements' crystals and molecules, whose runs had their own cutoff and k-meshes, with no correction. The electrons' responses are plain r²SCAN's. The spectrum is of independent electrons on a finer mesh, with the empty bands raised by HSE06's shift. Tauc's line is fitted where α is 30,000 to 200,000 per cm, and no gap is given where it ends well below the cells' lowest transitions. The index is at 633 nm, from ε∞ in a finite field, with that spectrum's dispersion.", "check_against_measurements": {"summary": "Against measurements on dense films and bulk glasses of oxides and oxynitrides, this method's mean error, and its root-mean-square error in a change, were: density 1% low and 5% (45 cases); Young's modulus 18% low and 21% (29 cases); index 1% high and 3% (34 cases); dielectric constant κ 3% low and 37% (76 cases); Tauc gap 13% low and 23% (31 cases, and 1 with no value). Over amorphous materials of all sorts, they were 1% high and 2% for 50 bond lengths, and 1% high and 13% for 53 coordination numbers. No formation energy or thermal conductivity was compared.", "properties": {"density": {"bar": "met", "least_change_taken_as_resolved": "12%"}, "Young's modulus": {"bar": "missed, with an error in a change of 21% (23% among films), against a bar of 11% and 64% for predicting no change", "least_change_taken_as_resolved": "26%"}, "refractive index": {"bar": "missed, with an error in a change of 4.1% among films, against a bar of 3.5% and 19% for predicting no change", "least_change_taken_as_resolved": "7%"}, "dielectric constant κ": {"bar": "missed, with an error in a change of 37% (45% among films), against a bar of 15% and 90% for predicting no change", "least_change_taken_as_resolved": "57%"}, "mean bond length": {"bar": "missed, with an error in a change of 2.7% among films, against a bar of 2% and 22% for predicting no change", "least_change_taken_as_resolved": "4%"}, "mean coordination number": {"bar": "missed, with an error in a change of 13% (15% among films), against a bar of 10% and 69% for predicting no change", "least_change_taken_as_resolved": "17%"}}}, "atoms_in_the_cell": {"O": 63, "Si": 8, "Sn": 7, "W": 5, "Zn": 18}, "density_g_per_cm3": 5.548, "youngs_modulus_gpa": 87.433, "mean_coordination": 4.737, "mean_bond_length_angstrom": 1.926, "formation_energy_ev_per_atom": -2.089, "bulk_modulus_gpa": 86.332, "shear_modulus_gpa": 32.84, "failures": [], "structure_from_the_learned_potential": {"cubic_cell_side_angstrom": 10.774, "positions_angstrom": {"O": [[9.356, 3.304, 3.015], [2.905, 8.537, 2.779], [5.716, 10.427, 3.353], [8.581, 0.329, 2.286], [3.678, 7.518, 10.246], [5.638, 8.126, 8.46], [0.655, 4.546, 1.98], [9.437, 8.766, 3.937], [1.066, 2.345, 3.273], [2.837, 5.155, 4.424], [4.745, 5.782, 8.88], [9.408, 1.753, 0.218], [7.829, 8.522, 1.923], [9.264, 5.999, 1.538], [3.521, 5.843, 1.827], [0.529, 1.457, 8.818], [8.284, 3.509, 5.73], [9.221, 6.864, 9.682], [6.89, 2.393, 3.597], [1.011, 7.912, 5.346], [3.1, 1.486, 7.95], [0.945, 6.645, 0.317], [3.398, 0.652, 2.255], [4.112, 3.228, 2.548], [6.35, 9.383, 10.656], [3.824, 1.579, 4.904], [0.713, 7.909, 8.551], [3.738, 9.554, 5.044], [3.336, 7.359, 7.418], [6.627, 6.725, 0.335], [8.202, 5.959, 4.619], [10.773, 5.263, 7.268], [6.099, 1.531, 1.341], [2.616, 10.242, 9.698], [0.211, 4.531, 4.645], [3.079, 4.273, 6.946], [1.205, 10.695, 3.799], [1.495, 2.015, 0.75], [5.036, 10.596, 8.612], [0.495, 7.011, 2.833], [5.971, 5.836, 6.664], [1.496, 10.429, 6.97], [5.232, 8.177, 1.961], [8.803, 1.559, 7.538], [9.891, 4.444, 10.105], [4.203, 1.579, 10.266], [6.502, 8.48, 4.532], [9.798, 9.878, 9.844], [6.906, 1.867, 9.491], [4.764, 4.062, 10.608], [8.374, 0.399, 5.045], [5.965, 5.311, 2.841], [7.28, 3.718, 0.714], [7.335, 4.948, 8.866], [1.553, 4.302, 9.471], [5.13, 4.068, 4.914], [8.689, 7.615, 6.896], [5.32, 3.526, 7.997], [7.594, 9.922, 8.416], [6.134, 1.62, 6.375], [1.216, 2.11, 6.257], [0.79, 10.274, 1.345], [4.484, 6.978, 4.429]], "Si": [[6.182, 9.541, 9.034], [3.687, 0.484, 9.17], [0.134, 6.043, 1.587], [5.994, 5.028, 8.051], [6.522, 8.23, 1.014], [0.124, 3.662, 3.262], [4.242, 7.354, 8.751], [1.455, 1.186, 7.526]], "Sn": [[0.267, 2.846, 10.227], [8.17, 5.431, 10.616], [7.727, 9.835, 3.618], [5.05, 1.539, 3.252], [4.396, 2.83, 6.337], [0.241, 6.021, 9.145], [8.153, 2.248, 1.898]], "W": [[4.259, 4.897, 3.219], [5.767, 2.524, 10.626], [4.548, 8.645, 3.755], [7.879, 1.787, 6.079], [1.643, 0.878, 2.204]], "Zn": [[1.798, 8.466, 7.031], [2.4, 0.257, 5.254], [1.192, 3.999, 6.418], [2.645, 7.567, 1.121], [7.103, 7.202, 5.852], [4.842, 5.937, 0.372], [7.069, 4.365, 4.267], [8.685, 7.059, 3.11], [8.963, 8.455, 8.634], [9.365, 5.285, 6.0], [9.629, 10.409, 0.875], [3.967, 5.942, 6.095], [3.379, 4.192, 8.983], [0.89, 9.552, 9.648], [9.934, 8.205, 5.713], [1.271, 6.222, 4.473], [8.666, 0.669, 9.25], [0.853, 8.841, 3.5]]}}, "structure_relaxed_by_dft": {"cubic_cell_side_angstrom": 10.757, "positions_angstrom": {"O": [[9.344, 3.279, 3.021], [2.902, 8.541, 2.78], [5.71, 10.417, 3.37], [8.559, 0.33, 2.295], [3.666, 7.512, 10.237], [5.621, 8.123, 8.43], [0.644, 4.519, 1.967], [9.424, 8.748, 3.933], [1.081, 2.323, 3.248], [2.839, 5.141, 4.426], [4.734, 5.782, 8.855], [9.406, 1.758, 0.232], [7.831, 8.526, 1.902], [9.239, 5.981, 1.546], [3.514, 5.84, 1.835], [0.536, 1.465, 8.81], [8.283, 3.51, 5.739], [9.195, 6.853, 9.68], [6.891, 2.379, 3.608], [1.014, 7.896, 5.347], [3.092, 1.476, 7.901], [0.937, 6.633, 0.319], [3.409, 0.637, 2.237], [4.132, 3.233, 2.521], [6.359, 9.388, 10.608], [3.814, 1.581, 4.891], [0.688, 7.916, 8.561], [3.733, 9.551, 5.051], [3.308, 7.351, 7.408], [6.609, 6.728, 0.326], [8.194, 5.946, 4.611], [0.002, 5.263, 7.268], [6.084, 1.517, 1.343], [2.624, 10.202, 9.621], [0.217, 4.508, 4.644], [3.074, 4.265, 6.943], [1.178, 10.672, 3.77], [1.509, 1.989, 0.726], [5.051, 10.605, 8.56], [0.505, 6.99, 2.833], [5.963, 5.815, 6.648], [1.454, 10.416, 6.929], [5.232, 8.202, 1.954], [8.803, 1.565, 7.55], [9.866, 4.436, 10.091], [4.187, 1.579, 10.23], [6.498, 8.466, 4.532], [9.767, 9.86, 9.851], [6.904, 1.85, 9.493], [4.749, 4.066, 10.585], [8.388, 0.388, 5.053], [5.981, 5.328, 2.848], [7.258, 3.714, 0.73], [7.316, 4.923, 8.866], [1.549, 4.307, 9.466], [5.124, 4.052, 4.9], [8.684, 7.557, 6.894], [5.309, 3.507, 7.996], [7.601, 9.91, 8.349], [6.129, 1.617, 6.371], [1.19, 2.109, 6.228], [0.811, 10.218, 1.293], [4.482, 6.966, 4.413]], "Si": [[6.19, 9.54, 8.981], [3.691, 0.482, 9.122], [0.127, 6.025, 1.591], [5.979, 5.013, 8.04], [6.518, 8.241, 0.993], [0.131, 3.638, 3.263], [4.225, 7.352, 8.736], [1.435, 1.184, 7.501]], "Sn": [[0.268, 2.854, 10.22], [8.149, 5.415, 10.61], [7.72, 9.826, 3.626], [5.044, 1.546, 3.247], [4.385, 2.823, 6.33], [0.233, 6.021, 9.139], [8.138, 2.241, 1.892]], "W": [[4.272, 4.903, 3.23], [5.746, 2.521, 10.614], [4.542, 8.65, 3.75], [7.88, 1.784, 6.081], [1.648, 0.855, 2.181]], "Zn": [[1.779, 8.476, 7.042], [2.376, 0.274, 5.219], [1.189, 3.998, 6.412], [2.631, 7.561, 1.127], [7.085, 7.186, 5.851], [4.828, 5.935, 0.378], [7.085, 4.353, 4.255], [8.641, 7.05, 3.103], [8.965, 8.441, 8.621], [9.341, 5.299, 6.016], [9.604, 10.351, 0.907], [3.948, 5.951, 6.086], [3.371, 4.183, 8.98], [0.884, 9.547, 9.7], [9.918, 8.197, 5.712], [1.268, 6.206, 4.48], [8.66, 0.669, 9.256], [0.854, 8.812, 3.505]]}}, "run_times": ["melt and quench on the learned potential PET-MAD-S 1.6 (with VASP's single points, to correct its pressure), 6 runs (99 to 102 atoms): 2,474 to 6,279 s each on 16 vCPUs (AMD EPYC).", "r²SCAN+rVV10 relaxation in VASP, 6 runs (99 to 102 atoms): 1,682 to 8,445 s each on 16 vCPUs (AMD EPYC, Intel Xeon).", "r²SCAN response to a field in VASP, 4 runs (99 to 102 atoms): 2,449 to 4,119 s each on 16 vCPUs (AMD EPYC, Intel Xeon).", "r²SCAN+rVV10 force constants in VASP, 4 runs (99 to 102 atoms): 1,853 to 2,140 s each on 16 vCPUs (AMD EPYC, Intel Xeon).", "r²SCAN+rVV10 elastic constants in VASP, 6 runs (99 to 102 atoms): 2,310 to 4,096 s each on 16 vCPUs (AMD EPYC, Intel Xeon).", "HSE06 levels in VASP, 4 runs (99 to 102 atoms): 252 to 373 s each on 16 vCPUs (AMD EPYC, Intel Xeon).", "r²SCAN optical spectrum in VASP, 4 runs (99 to 102 atoms): 1,080 to 2,328 s each on 16 vCPUs (AMD EPYC, Intel Xeon)."]}